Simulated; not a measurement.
{"formula": "Sc2Co2Si", "space_group": "Immm", "property": "plasma frequency and Fermi velocity", "method": {"name": "r²SCAN", "program": "The DFT code and BoltzTraP2 26.3.1", "known_error": "In our tests on 28 metals, its plasma frequencies missed the measured ones by 13% in the median and were mostly too high, most of all in the magnets Fe and FeSn, at 1.7 and 2.6 times the measured."}, "notes": ["BoltzTraP2 interpolated the bands from 560 irreducible k-points. The sums over the Fermi surface are at 300 K, without spin–orbit coupling. The plasma frequency is Drude's, unscreened. All electrons are taken to have one mean free path λ, which isn't calculated. Correlations that make electrons heavier are left out.", "These are the figures of the magnetic order that is given, and can change much with that order.", "The remaining notes are on the crystal's structure and ground state.", "r²SCAN puts the magnetic metals Cr, Fe and Co too low in energy beside many of their compounds, so one that has been made can seem unstable, most of all where that element is among its competing phases.", "r²SCAN can give a metal moments that are too large, or that the real one lacks, and can choose the wrong order."], "values": {"plasma_frequency_eV": 3.43, "rms_fermi_velocity_1e5_m_per_s": 3.86, "resistivity_times_mean_free_path_1e-16_ohm_m2": 19.3, "lowest_plasma_frequency_eV": 1.96, "highest_plasma_frequency_eV": 5.1, "resistivity_times_mean_free_path_along_best_axis_1e-16_ohm_m2": 9.82, "resistivity_times_mean_free_path_along_worst_axis_1e-16_ohm_m2": 46.7, "spin_polarisation_of_current_percent": 38}, "structure": {"cell": {"a": 3.874, "b": 4.984, "c": 7.913}, "sites": [["Sc", "4i", 0, 0, 0.2967], ["Co", "4g", 0, 0.2741, 0], ["Si", "2b", 0, 0.5, 0.5]], "relaxed_in": "r²SCAN", "starting_structure": "a calculated one from the Alexandria database"}, "ground_state": {"method": "r²SCAN", "program": "dft", "energy_above_hull_meV_per_atom": 84, "magnetic_order": "ferromagnetic"}, "notes_on_the_results": {"notes": ["The plasma frequency is 5.10 eV along a, 2.36 along c and 1.96 along b, with a root mean square of 3.43.", "The resistivity times λ is 9.82 × 10⁻¹⁶ Ω m² along a, 30.7 along c and 46.7 along b, with a harmonic mean of 19.3.", "The mean plasma frequency is 2.85 eV for the majority spin and 1.92 eV for the minority spin, which add in squares. In these sums the two spins have 0.19 and 0.28 states per eV and atom, with root-mean-square velocities of 5.02 and 2.80 × 10⁵ m/s. With one relaxation time, the current's spin polarisation is 38%, in favour of the majority spin."]}, "run_times": {"this_property": ["r²SCAN single point with band energies, 3 runs (5 atoms, 1,440 k-points, spin-polarised): from 15 s (bands at 320 k-points) to 17 s (bands at 560 k-points) on 16 vCPUs (AMD EPYC), summing to 49 s.", "BoltzTraP2, band interpolation and Boltzmann transport, 2 runs (5 atoms): 7 s (8 bands, 165 irreducible k-points) and 8 s (9 bands, 560 irreducible k-points) on 4 vCPUs (Intel Xeon).", "Together these used 14 vCPU-minutes."]}}